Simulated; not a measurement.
{"formula": "LaAg2F11", "space_group": "Ibam", "property": "Bader charges", "method": {"name": "r²SCAN, with Bader's analysis of the density", "program": "our DFT code", "known_error": "In our tests on over 100 crystals, our DFT code's and VASP's mean charges of an element differed by 0.01 e in the median, and by about 0.3 e at most, in perchlorates, where our DFT code's match a calculation with all the electrons."}, "notes": ["Sites are numbered by element in the order of the structure's list, and are given only where an element's atoms differ by 0.05 e or more.", "A Bader charge is not an oxidation state: in a salt it's usually smaller, and in an alloy it also counts how the atoms share the space.", "Our own script averages the atoms' charges, and gives any maximum of the density on a bond between two like atoms of a non-metal or metalloid to those atoms.", "The remaining notes are on the crystal's structure and ground state.", "DFT overbinds the F₃⁻ ion. In our test of the free ion, F⁻ and F₂ bind by 1.03 eV in CCSD(T), but by 1.76 in r²SCAN and 1.24 in HSE06. So a crystal that holds it can seem more stable than it is, by about that difference for each ion. In our tests on three salts of Br₃⁻ and I₃⁻, which are measured from the solid halogens, r²SCAN and HSE06 differed by under 0.1 eV, against 0.6 to 0.7 for those of F₃⁻.", "In our tests on oxides and fluorides of Cu or Ag that is beyond divalent, the gap in r²SCAN was typically 45 to 65% narrower than HSE06's, which may itself be too wide."], "structure": {"cell": {"a": 8.658, "b": 9.954, "c": 10.583}, "sites": [["Ag", "8j", 0.1933, 0.2959, 0], ["La", "4a", 0, 0, 0.25], ["F", "4d", 0.5, 0, 0], ["F", "8j", 0.0991, 0.6497, 0], ["F", "16k", 0.1036, 0.1822, 0.1291], ["F", "16k", 0.2131, 0.0911, 0.3729]], "relaxed_in": "r²SCAN", "starting_structure": "a calculated one from the Alexandria database"}, "values": {"mean_charges_e": {"Ag": 1.66, "La": 2.46, "F": -0.52}, "charges_of_unlike_sites_e": {"F1": -0.12, "F2": -0.42, "F3": -0.61, "F4": -0.6}, "mean_basin_volumes_Å3": {"Ag": 12.6, "La": 17.8, "F": 14.8}}, "ground_state": {"method": "r²SCAN", "program": "our DFT code", "energy_above_hull_meV_per_atom": 85, "magnetic_order": "none"}, "notes_on_the_results": {"notes": ["The basins leave out 10% of the cell, where the density is under 0.001 electrons per bohr³."]}, "run_times": {"this_property": ["Our DFT code, r²SCAN single point with Bader charges (28 atoms, 96 k-points): 21 s on 16 vCPUs (Intel Xeon)."]}}